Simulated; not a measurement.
{"formula": "BaMnO3", "space_group": "P6_3/mmc", "property": "magnetic ordering temperature, exchange couplings and magnons", "method": {"name": "r²SCAN linear response, with a classical Monte Carlo", "program": "The DFT code and UppASD 6.0.2"}, "notes": ["The spins are turned slightly, with all the electrons free to relax, and the energy is mapped on E = −Σ J e·e over pairs of unit vectors, so a positive J favours parallel spins.", "The magnons are from linear spin-wave theory without anisotropy.", "The response leaves out the U with which the crystal was relaxed.", "The Curie–Weiss temperature is much rougher than an ordering temperature, and can have the wrong sign where couplings compete.", "A coupling's neighbours are the number of such pairs that an atom of its first site has, on average.", "With the same couplings, quantum spins S would have mean-field and Curie–Weiss temperatures (S + 1)/S times as large as these classical ones.", "The remaining notes are on the crystal's structure and ground state.", "In our tests on oxides, the gap in r²SCAN with a U missed measured ones by 0.5 eV on average, and was about as often too wide as too narrow.", "r²SCAN+U can choose the wrong magnetic order, or give one to a crystal that really has none."], "values": {"neel_temperature_K": 182, "mean_field_temperature_K": 298, "curie_weiss_temperature_K": -319, "model_keeps_the_order": true, "magnon_bandwidth_meV": 53, "fastest_magnon_speed_km_per_s": 17, "mean_spins_with_what_they_induce_μB": {"Mn": 2.88}, "chief_couplings": [{"pair": "Mn–Mn", "distance_Å": 2.54, "neighbours": 1, "spins": "opposed", "J_meV": -13.7}, {"pair": "Mn–Mn", "distance_Å": 3.86, "neighbours": 3, "spins": "opposed", "J_meV": -22.0}, {"pair": "Mn–Mn", "distance_Å": 5.65, "neighbours": 6, "spins": "parallel", "J_meV": -0.38}, {"pair": "Mn–Mn", "distance_Å": 5.65, "neighbours": 6, "spins": "parallel", "J_meV": -0.07}]}, "measured": ["Measured on BaMnO3 (R-3m): Néel temperature 230 K (roughly, from the magnetisation, on a polycrystal).", "Measured on BaMnO3 (9H, R-3m): Néel temperature 350 K (approximate)."], "structure": {"cell": {"a": 5.647, "c": 9.227}, "sites": [["Ba", "2a", 0, 0, 0], ["Ba", "2c", "1/3", "2/3", 0.25], ["Mn", "4f", "1/3", "2/3", 0.6124], ["O", "6g", 0.5, 0, 0], ["O", "6h", 0.8118, 0.6236, 0.25]], "relaxed_in": "r²SCAN+U (U = 1.7 eV on Mn)", "starting_structure": "a calculated one from the Materials Project"}, "ground_state": {"method": "r²SCAN+U", "program": "dft", "energy_above_hull_meV_per_atom": 10, "magnetic_order": "antiferromagnetic"}, "notes_on_the_results": {"notes": ["In this calculation it is an insulator.", "All of one atom's couplings add up to: Mn +77.1 meV. In such a sum each counts as positive where it favours this order. The model fades them out between 7 and 14 Å, and each sum is of the faded ones, though the chief couplings are given whole. In the model, parallel spins lie 80 meV per spin above this order, with the structure held.", "In the model this order is stable against every small turn, so no spiral, canting or other order lies lower.", "The response is on a k-mesh of 100 points, with a smearing of 0.05 eV.", "For Cr, Mn, Fe and Ni, r²SCAN's couplings are usually too strong (judging by Alaei et al., arXiv:2504.15764). Classical spins order too low, which partly hides that in the temperature.", "The remaining notes are on the crystal's structure and ground state.", "The crystal lies 10 meV per atom above another structure of this formula, a measured one (COD 4002228) in space group P6_3/mmc too but with its atoms arranged differently."]}, "run_times": {"this_property": ["r²SCAN single point (20 atoms, 75 k-points, spin-polarised, light settings): 18 s on 4 vCPUs (AMD EPYC).", "r²SCAN single point with exchange couplings (20 atoms, 100 k-points, spin-polarised): 4.2 min on 16 vCPUs (Intel Xeon).", "UppASD, classical Heisenberg Monte Carlo temperature scan with the model's ground state and spin waves (4 spins and 352 couplings per cell, supercells of some thousands of spins): 1.8 min on 2 vCPUs (AMD EPYC).", "Together these used 71 vCPU-minutes."]}}